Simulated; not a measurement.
{"formula": "SrGaBi2", "space_group": "P4/nmm", "property": "electric field gradients and quadrupole couplings", "method": {"name": "r²SCAN+rVV10", "program": "dft", "known_error": "In our tests on 74 crystals, 83 quadrupole couplings of various elements lay typically 10% from the measured ones, and within 25% four times in five, though small ones can be far off."}, "notes": ["The gradients are for atoms at rest. Vzz is the tensor's principal value of largest size. A coupling is the size of eQVzz/h, for the isotope's tabulated quadrupole moment Q (Stone, IAEA, INDC(NDS)-0833, 2021, and for Bi arXiv:2503.19488). A site's number counts its element's sites in the structure's order. The gradients are calculated with harder PAW data than usual, which can change the gradients at elements other than Bi by about a tenth.", "Spin–orbit coupling is left out, which can move the gradients at and beside Bi. In our tests it moved some heavy elements' by next to nothing, and Bi's in Bi₂Se₃ by over half."], "caution": "Some of these results are doubtful; see the notes after them.", "values": {"sites": {"Sr": {"Vzz_1e21_V_per_m2": -0.73, "asymmetry": 0.0, "isotope": "87Sr", "quadrupole_coupling_size_MHz": 5.42, "highest_NQR_line_MHz": 0.903}, "Ga": {"Vzz_1e21_V_per_m2": -3.1, "asymmetry": 0.0, "isotope": "69Ga", "quadrupole_coupling_size_MHz": 12.8, "highest_NQR_line_MHz": 6.41}, "Bi1": {"Vzz_1e21_V_per_m2": -96.7, "asymmetry": 0.0, "Vzz_axis": "along c", "isotope": "209Bi", "quadrupole_coupling_size_MHz": 986, "highest_NQR_line_MHz": 164}, "Bi2": {"Vzz_1e21_V_per_m2": -5.07, "asymmetry": 0.0, "Vzz_axis": "along c", "isotope": "209Bi", "quadrupole_coupling_size_MHz": 51.7, "highest_NQR_line_MHz": 8.62}}}, "structure": {"origin_choice": 2, "cell": {"a": 4.803, "c": 10.501}, "sites": [["Sr", "2c", 0.25, 0.25, 0.2576], ["Ga", "2a", 0.75, 0.25, 0], ["Bi", "2b", 0.75, 0.25, 0.5], ["Bi", "2c", 0.25, 0.25, 0.8453]], "relaxed_in": "r²SCAN+rVV10", "starting_structure": "a calculated one from the Alexandria database"}, "ground_state": {"method": "r²SCAN+rVV10", "program": "dft", "energy_above_hull_meV_per_atom": 90, "magnetic_order": "none"}, "notes_on_the_results": {"notes": ["At Bi2, a coarser mesh of k-points changes the gradient by 6%.", "By Löwdin's projections, Bi1's p orbital along the axis of Vzz holds 1.42 electrons, and the two across it 0.97 each on average; Bi2's p orbital along the axis of Vzz holds 1.11 electrons, and the two across it 1.06 each on average. These counts move charge from anions to cations, so they compare only between sites with like neighbours, and to about 0.03 electron. In our tests such counts followed large changes of a gradient, but not always those of about 10%.", "At Sr and Ga, a coarser mesh of k-points may change the gradient by up to a quarter, or by 0.04 × 10²¹ V/m² where it is small."]}, "run_times": {"this_property": ["r²SCAN+rVV10 single point with electric field gradients, 2 runs (8 atoms, 800 eV cutoff): 43 s (768 k-points) and 59 s (1,620 k-points) on 16 vCPUs (Intel Xeon).", "r²SCAN+rVV10 single point (8 atoms, 384 k-points): 11 s on 4 vCPUs (AMD EPYC).", "Together these used 28 vCPU-minutes."]}}